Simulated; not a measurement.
{"material": "amorphous SiO₂/largely crystalline HfO₂ with an oxide layer of W", "family": "dipole layers between amorphous silica and largely crystalline hafnia", "design": {"dopant": "W", "codopant": null, "share": 50}, "added_cations_1e14_per_cm2": {"W": 7.26}, "method": "Learned potentials made this structure. NEP89 quenched the two films, and PET-MAD relaxed them, and then, with every mass set to 25 u, melted the middle of the stack at 5000 K, held it at 3200 K for 4.5 ps, cooled it to 1400 K in 9 ps and then to 100 K, and relaxed it. r²SCAN at 500 eV (PAW, Γ point, dipole correction) then relaxed it for up to 12 steps, towards 0.12 eV/Å. Atoms tagged 0 stayed where the potentials put them, and those tagged 2 moved as one body. The undoped stacks' and crystalline oxides' values were calculated beforehand in the DFT code, with the same PAW files. A threshold shift is the vacuum step of a blank, which is the same stack with a layer of HfO₂, less this stack's.", "check_against_measurements": "This method missed its check: for six elements, differences between mean shifts were 0.32 V off, where 0.25 was allowed and predicting no change gives 0.44. That supports a large change's direction, and not its size. The other quantities are unchecked. No measured shift was compared for W.", "limits": "There is no silicon channel, gate metal or fixed charge, and the layer was put at the interface by hand. The potentials have no explicit long-range electrostatics. PET-MAD's energies favour large dipoles more than r²SCAN's do, so it probably exaggerates differences between layers. The slab's free faces can set its gap. The melt's height is fixed by an assumed volume for each oxide, which the added thickness mostly repeats.", "note": "This is one small glass. Its step scatters from glass to glass by 0.6 to 1.2 V, depending on the layer, so only the mean of many is a prediction. A state's shares are as the DFT code divides it among the atoms, and another division would give other shares.", "zero_of_the_shifts": "The blank only adds HfO₂ to HfO₂, which should shift nothing, yet its vacuum step lies 0.26 ± 0.05 V from that of the stack with no layer, for an unknown cause. So the zero of these shifts is unsure by about that much, and those from the blank were mostly more negative than the measured ones. This layer's mean shift is negative from the blank and positive from the stack with no layer, so the calculation doesn't show which way it moves a threshold.", "threshold_shift_of_all_cells_V": {"mean": -0.239, "standard_error": 0.08, "cells": 127, "mean_from_the_stack_with_no_layer": 0.022}, "r2SCAN": {"vacuum_step_hafnia_less_silica_eV": -1.5, "slab_gap_eV": 2.549, "highest_filled_state_shares": {"O": 0.94, "Si": 0.0, "Hf": 0.05, "W": 0.0}, "lowest_empty_state_shares": {"O": 0.41, "Si": 0.01, "Hf": 0.02, "W": 0.56}, "threshold_shift_V": -0.195, "largest_force_left_eV_per_angstrom": 0.088, "dopants": {"W": {"effective_coordination_number": 4.56, "oxygen_bond_angstrom": 1.834, "share_of_its_oxygens_on_Si": 0.26, "share_of_its_oxygens_on_Hf": 0.29}}, "Si_O_Si_bridges": 43, "oxygens_on_one_Si": 10, "O_O_bonds": 0}, "structure_from_the_learned_potentials": {"cell_angstrom": [10.5, 10.5, 31.0], "elements": "O O O O O Si Si O O O O O O O Si O O Si O O O Si Si Si Si O O Si O O O Si O Si O O O O O O O Si O O O Si O Si O O Si Si O O Si O Si O O Si Si O O O Si O Si O O Si O Si O O O O Hf Hf O Hf Hf O O O O O O O O Hf O O Hf Hf O Hf O Hf Hf O O O Hf O Hf Hf O Hf O Hf O O O O Hf O Hf Hf O Hf O Hf O Hf O O O O O O O O O O O O O O O Hf Hf Hf O O O W W O O O O W O O O O W O O O O O O O O O W O O W O W O O O W", "tags": "00010000110000011110000101110100111110010010011010111110110100111001111021121221221111122221212221111121122211212212122211121112221211222121211211111111111111111111111111111111", "positions_angstrom": [[8.595, 2.858, 5.398], [7.49, 2.323, 7.708], [4.572, 2.184, 7.992], [1.825, 9.27, 12.834], [8.938, 7.068, 8.649], [7.246, 3.088, 6.299], [4.482, 1.883, 6.403], [7.182, 4.684, 6.581], [6.864, 3.14, 11.782], [1.62, 8.045, 9.962], [0.291, 10.341, 8.062], [3.583, 8.041, 5.946], [9.866, 8.601, 6.356], [5.073, 6.066, 6.51], [10.054, 2.414, 6.0], [9.989, 7.263, 11.516], [1.496, 7.632, 14.964], [4.633, 3.146, 9.368], [4.66, 2.135, 10.668], [5.875, 2.416, 5.719], [7.478, 7.368, 6.548], [3.532, 6.531, 6.55], [8.811, 2.454, 8.63], [9.965, 0.843, 17.912], [6.568, 6.095, 7.084], [8.676, 3.609, 9.724], [1.774, 0.104, 10.345], [2.161, 1.013, 16.278], [2.935, 6.519, 8.07], [3.6, 4.406, 9.665], [10.207, 0.818, 5.662], [3.209, 9.513, 6.533], [3.414, 0.938, 17.34], [2.55, 10.286, 11.777], [2.82, 1.103, 12.608], [2.767, 1.958, 15.125], [8.976, 1.134, 9.513], [2.65, 5.409, 5.736], [6.499, 6.269, 8.705], [6.101, 3.829, 9.413], [4.184, 0.282, 6.158], [2.167, 3.931, 6.277], [1.178, 5.615, 10.048], [8.343, 9.506, 8.175], [10.048, 2.59, 7.61], [7.69, 6.722, 9.714], [10.495, 2.632, 14.731], [9.527, 10.202, 9.072], [7.655, 5.55, 10.826], [0.786, 3.398, 5.574], [2.202, 7.829, 13.483], [3.113, 2.355, 13.58], [9.798, 9.501, 10.468], [3.682, 9.386, 10.926], [0.998, 6.944, 10.988], [2.064, 4.099, 7.912], [2.586, 9.317, 9.658], [2.168, 3.629, 13.304], [1.741, 9.798, 5.938], [7.301, 4.014, 10.484], [8.673, 8.107, 7.38], [3.147, 9.31, 8.136], [1.865, 6.737, 12.344], [7.599, 1.272, 14.412], [8.956, 8.517, 11.406], [3.262, 2.797, 5.872], [2.335, 5.307, 8.982], [7.592, 8.042, 10.662], [4.699, 2.637, 13.296], [5.59, 2.147, 12.013], [8.497, 9.349, 12.745], [0.245, 10.005, 6.472], [3.972, 2.698, 25.536], [7.825, 2.688, 22.07], [4.74, 0.775, 19.706], [1.53, 2.697, 25.596], [3.668, 1.115, 21.535], [2.679, 4.447, 25.17], [9.18, 7.946, 23.582], [6.272, 9.98, 20.143], [0.091, 6.196, 24.072], [9.22, 9.702, 25.532], [10.388, 8.08, 20.04], [2.588, 6.204, 21.776], [6.467, 7.719, 16.254], [10.386, 9.838, 21.889], [9.278, 7.407, 16.504], [9.22, 2.701, 25.534], [6.778, 2.699, 25.589], [2.678, 0.946, 25.169], [6.459, 0.949, 23.771], [2.199, 4.855, 15.69], [7.925, 4.448, 25.163], [8.487, 4.418, 21.498], [1.53, 9.695, 25.595], [0.093, 2.698, 24.066], [9.182, 0.955, 23.578], [0.976, 2.692, 20.346], [8.848, 1.081, 21.473], [1.515, 9.228, 18.063], [7.872, 9.615, 21.318], [5.139, 9.838, 21.904], [2.679, 7.945, 25.172], [5.068, 6.059, 21.589], [7.726, 2.928, 18.779], [5.341, 6.199, 24.062], [6.455, 4.449, 23.772], [7.926, 7.948, 25.164], [7.739, 7.159, 18.435], [1.244, 9.693, 20.224], [3.932, 0.949, 23.584], [6.183, 0.628, 12.324], [6.779, 6.199, 25.587], [3.972, 9.701, 25.541], [6.265, 6.279, 19.698], [3.93, 7.953, 23.585], [9.073, 7.984, 21.505], [7.928, 0.949, 25.161], [1.207, 0.948, 23.78], [0.094, 9.696, 24.065], [7.769, 6.489, 21.192], [3.617, 4.383, 21.505], [4.927, 2.706, 22.029], [5.341, 2.698, 24.063], [9.415, 3.495, 19.913], [10.247, 0.849, 19.586], [1.841, 4.472, 19.997], [1.205, 4.449, 23.784], [1.532, 6.196, 25.602], [3.975, 6.199, 25.538], [5.364, 8.116, 19.999], [6.78, 9.699, 25.59], [3.781, 7.671, 13.796], [10.282, 6.126, 21.848], [9.176, 4.454, 23.579], [3.928, 4.452, 23.582], [9.22, 6.198, 25.543], [4.177, 3.319, 19.778], [1.207, 7.943, 23.783], [3.844, 7.939, 21.442], [5.341, 9.699, 24.066], [1.146, 6.373, 20.316], [2.65, 9.749, 21.662], [6.457, 7.95, 23.773], [3.867, 8.486, 16.512], [5.364, 7.495, 14.804], [7.928, 8.734, 17.075], [5.698, 9.364, 14.337], [2.215, 6.648, 17.514], [10.39, 2.45, 21.959], [2.423, 7.937, 20.008], [2.144, 8.446, 16.582], [7.832, 4.639, 17.537], [5.922, 2.395, 17.794], [2.21, 1.127, 19.93], [4.603, 5.901, 15.72], [7.176, 10.296, 13.703], [0.857, 1.348, 17.194], [7.446, 1.225, 19.919], [6.934, 4.377, 20.078], [7.944, 9.517, 15.455], [10.288, 5.099, 13.477], [4.643, 5.714, 18.419], [3.423, 3.54, 17.417], [2.399, 2.75, 21.845], [10.202, 4.912, 16.191], [4.314, 2.155, 18.434], [9.401, 9.845, 17.609], [10.254, 5.771, 18.799], [3.445, 5.353, 16.99], [1.892, 10.063, 15.618], [9.223, 5.777, 17.372], [6.387, 6.712, 13.716], [6.803, 9.638, 18.161], [8.891, 1.951, 17.544], [0.754, 4.153, 14.514]]}, "structure_after_r2SCAN": {"cell_angstrom": [10.5, 10.5, 31.0], "elements": "O O O O O Si Si O O O O O O O Si O O Si O O O Si Si Si Si O O Si O O O Si O Si O O O O O O O Si O O O Si O Si O O Si Si O O Si O Si O O Si Si O O O Si O Si O O Si O Si O O O O Hf Hf O Hf Hf O O O O O O O O Hf O O Hf Hf O Hf O Hf Hf O O O Hf O Hf Hf O Hf O Hf O O O O Hf O Hf Hf O Hf O Hf O Hf O O O O O O O O O O O O O O O Hf Hf Hf O O O W W O O O O W O O O O W O O O O O O O O O W O O W O W O O O W", "tags": "00010000110000011110000101110100111110010010011010111110110100111001111021121221221111122221212221111121122211212212122211121112221211222121211211111111111111111111111111111111", "positions_angstrom": [[8.595, 2.858, 5.398], [7.49, 2.323, 7.708], [4.572, 2.184, 7.992], [2.007, 9.276, 12.826], [8.938, 7.068, 8.649], [7.246, 3.088, 6.299], [4.482, 1.883, 6.403], [7.182, 4.684, 6.581], [7.012, 3.106, 11.704], [1.675, 8.038, 9.964], [0.291, 10.341, 8.062], [3.583, 8.041, 5.946], [9.866, 8.601, 6.356], [5.073, 6.066, 6.51], [10.054, 2.414, 6.0], [10.09, 7.273, 11.565], [1.856, 7.561, 14.912], [4.662, 3.158, 9.352], [4.756, 2.132, 10.638], [5.875, 2.416, 5.719], [7.478, 7.368, 6.548], [3.532, 6.531, 6.55], [8.811, 2.454, 8.63], [10.444, 0.718, 17.752], [6.568, 6.095, 7.084], [8.719, 3.663, 9.659], [1.841, 0.104, 10.353], [2.623, 0.921, 16.159], [2.935, 6.519, 8.07], [3.619, 4.404, 9.649], [10.207, 0.818, 5.662], [3.209, 9.513, 6.533], [3.936, 0.866, 17.138], [2.679, 10.298, 11.745], [3.007, 1.111, 12.549], [3.019, 1.977, 15.03], [8.967, 1.134, 9.525], [2.65, 5.409, 5.736], [6.499, 6.269, 8.705], [6.124, 3.859, 9.393], [4.184, 0.282, 6.158], [2.167, 3.931, 6.277], [1.2, 5.609, 10.067], [8.343, 9.506, 8.175], [10.048, 2.59, 7.61], [7.695, 6.738, 9.712], [10.779, 2.628, 14.566], [9.527, 10.202, 9.072], [7.677, 5.567, 10.819], [0.786, 3.398, 5.574], [2.481, 7.839, 13.409], [3.353, 2.363, 13.492], [9.878, 9.462, 10.416], [3.775, 9.387, 10.868], [1.084, 6.942, 11.008], [2.064, 4.099, 7.912], [2.627, 9.311, 9.656], [2.458, 3.656, 13.175], [1.741, 9.798, 5.938], [7.35, 4.041, 10.432], [8.673, 8.107, 7.38], [3.147, 9.31, 8.136], [2.047, 6.752, 12.301], [7.738, 1.396, 14.308], [9.051, 8.508, 11.391], [3.262, 2.797, 5.872], [2.335, 5.307, 8.982], [7.663, 8.049, 10.68], [4.94, 2.597, 13.25], [5.754, 2.109, 11.928], [8.668, 9.424, 12.687], [0.245, 10.005, 6.472], [4.516, 2.579, 25.326], [8.369, 2.597, 21.877], [5.261, 0.698, 19.492], [2.075, 2.578, 25.386], [4.19, 1.001, 21.332], [3.224, 4.328, 24.961], [9.724, 7.828, 23.372], [6.791, 9.887, 19.958], [0.636, 6.077, 23.862], [9.765, 9.583, 25.322], [10.916, 7.966, 19.843], [3.111, 6.076, 21.556], [6.914, 7.701, 16.015], [10.919, 9.702, 21.707], [9.693, 7.363, 16.268], [9.764, 2.582, 25.325], [7.323, 2.58, 25.379], [3.223, 0.828, 24.96], [7.004, 0.83, 23.561], [2.629, 4.803, 15.537], [8.47, 4.33, 24.953], [9.018, 4.329, 21.293], [2.075, 9.576, 25.385], [0.638, 2.58, 23.856], [9.727, 0.836, 23.368], [1.496, 2.582, 20.126], [9.365, 0.987, 21.28], [1.991, 9.164, 17.936], [8.41, 9.507, 21.097], [5.672, 9.735, 21.701], [3.223, 7.827, 24.962], [5.599, 5.935, 21.369], [8.246, 2.821, 18.593], [5.886, 6.08, 23.852], [7.0, 4.33, 23.562], [8.471, 7.829, 24.954], [8.211, 7.031, 18.191], [1.761, 9.581, 20.074], [4.476, 0.83, 23.374], [6.354, 0.594, 12.21], [7.324, 6.08, 25.378], [4.517, 9.582, 25.332], [6.751, 6.164, 19.49], [4.475, 7.834, 23.375], [9.598, 7.872, 21.302], [8.473, 0.83, 24.952], [1.752, 0.829, 23.57], [0.639, 9.578, 23.855], [8.288, 6.404, 20.965], [4.155, 4.263, 21.294], [5.452, 2.583, 21.81], [5.886, 2.58, 23.853], [9.937, 3.365, 19.722], [10.726, 0.71, 19.416], [2.348, 4.359, 19.739], [1.75, 4.33, 23.575], [2.077, 6.077, 25.393], [4.519, 6.08, 25.329], [5.892, 8.008, 19.816], [7.324, 9.581, 25.38], [4.081, 7.719, 13.645], [10.808, 6.002, 21.632], [9.721, 4.336, 23.37], [4.473, 4.334, 23.372], [9.765, 6.079, 25.334], [4.74, 3.249, 19.537], [1.752, 7.824, 23.573], [4.37, 7.829, 21.236], [5.885, 9.581, 23.856], [1.677, 6.257, 20.092], [3.186, 9.629, 21.494], [7.002, 7.831, 23.563], [4.342, 8.393, 16.396], [5.694, 7.54, 14.632], [8.389, 8.683, 16.823], [5.931, 9.463, 14.339], [2.69, 6.562, 17.393], [10.936, 2.325, 21.752], [2.949, 7.836, 19.823], [2.612, 8.354, 16.48], [8.311, 4.53, 17.341], [6.487, 2.26, 17.556], [2.709, 0.992, 19.761], [5.034, 5.886, 15.475], [7.372, 10.388, 13.64], [1.352, 1.254, 17.103], [7.952, 1.138, 19.742], [7.465, 4.274, 19.88], [8.292, 9.614, 15.294], [10.552, 5.05, 13.313], [5.137, 5.653, 18.187], [4.04, 3.462, 17.147], [2.929, 2.659, 21.612], [10.649, 4.928, 16.029], [4.877, 2.076, 18.204], [9.903, 9.734, 17.382], [10.668, 5.689, 18.64], [3.914, 5.274, 16.767], [2.401, 9.972, 15.496], [9.622, 5.754, 17.23], [6.709, 6.904, 13.444], [7.321, 9.522, 18.004], [9.388, 1.831, 17.353], [1.029, 4.152, 14.382]]}, "run_times": ["melt and quench of 2 cells with the learned potential PET-MAD, 64 runs (176 atoms): 2,266 to 5,828 s each on 4 vCPUs (AMD EPYC, Intel Xeon).", "r²SCAN relaxation, 126 runs (176 atoms): 113 to 816 s each on 16 vCPUs (AMD EPYC, Intel Xeon).", "HSE06 single point, 4 runs (176 atoms): 574 to 992 s each on 16 vCPUs (AMD EPYC, Intel Xeon).", "r²SCAN relaxation (176 atoms): 554 s on 16 vCPUs (AMD EPYC)."]}